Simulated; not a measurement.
{"formula": "C24H16CuF6O4", "space_group": "P-1", "property": "magnetic ground state among collinear orders", "method": {"name": "r²SCAN+rVV10", "program": "dft", "known_error": "On insulators without a U in our tests, it told rightly whether a magnet has a net moment or is an antiferromagnet in 124 of 135, missed measured ordered moments by 0.4 μB on average, and gave an order to 9 of 22 that really have none. Its competing phases and elements may have used any of our builds. Put on one zero, their energies agreed within 0.13 meV per atom in nine of ten, but about one magnetic run in fifty ended in another state."}, "notes": ["The moments are spins alone, and a site's is that within a sphere whose radius is about 0.4 of its atom's shortest bond.", "A label such as O1 counts that element's sites, in the structure's order.", "r²SCAN binds monovalent Cu in oxides too weakly against divalent Cu and the metal, by about 0.1 eV for each Cu atom in our test against measurement. So it makes Cu₂O unstable against CuO and Cu, though the real one is stable.", "Without a U, the gap in r²SCAN+rVV10 of a compound with moments on an open d shell can be several times too narrow."], "caution": "Some of these results are doubtful; see the notes after them.", "structure": {"cell": {"a": 6.454, "b": 9.253, "c": 9.309, "alpha": 67.69, "beta": 73.04, "gamma": 86.12}, "sites": [["Cu", "1a", 0, 0, 0], ["H", "2i", 0.1173, 0.8587, 0.6273], ["H", "2i", 0.1752, 0.1444, 0.5427], ["H", "2i", 0.3169, 0.3588, 0.5832], ["H", "2i", 0.3331, 0.6752, 0.794], ["H", "2i", 0.3747, 0.3155, 0.8427], ["H", "2i", 0.4038, 0.2203, 0.1175], ["H", "2i", 0.4367, 0.539, 0.3101], ["H", "2i", 0.4077, 0.6659, 0.5018], ["C", "2i", 0.1215, 0.5278, 0.2049], ["C", "2i", 0.1411, 0.7046, 0.1666], ["C", "2i", 0.2359, 0.9035, 0.664], ["C", "2i", 0.267, 0.0638, 0.6176], ["C", "2i", 0.3029, 0.7618, 0.2046], ["C", "2i", 0.3154, 0.924, 0.1759], ["C", "2i", 0.3559, 0.8002, 0.7582], ["C", "2i", 0.415, 0.1237, 0.6662], ["C", "2i", 0.4586, 0.2961, 0.6115], ["C", "2i", 0.4691, 0.981, 0.2348], ["C", "2i", 0.481, 0.6632, 0.2617], ["C", "2i", 0.5025, 0.8578, 0.8083], ["O", "2i", -0.0005, 0.7788, 0.1], ["O", "2i", 0.2035, 0.027, 0.1008], ["F", "2i", 0.0472, 0.5082, 0.8324], ["F", "2i", 0.0934, 0.44, 0.3638], ["F", "2i", 0.3004, 0.4802, 0.1199]], "relaxed_in": "r²SCAN+rVV10", "starting_structure": "a measured one from the Crystallography Open Database"}, "values": {"magnetic_order": "ferromagnetic", "kind_of_order_is_decided_in_this_method": false, "net_moment_μB_per_formula_unit": 1.0, "magnetisation_T": 0.024, "site_moments_μB": {"Cu": 0.66, "O1": 0.06, "O2": 0.06}}, "ground_state": {"method": "r²SCAN+rVV10", "program": "dft", "energy_above_hull_meV_per_atom": 259}, "notes_on_the_results": {"notes": ["The lowest orders that were compared lie within 1 meV per magnetic atom of each other, so in this method the crystal would order only below about 10 K, if at all, unless other pairs of spins couple more strongly.", "Its volume ends 8% smaller than in the measured structure from which it began. The calculation leaves out thermal and zero-point expansion.", "The magnetic order is undecided, since the lowest states are too close to rank with confidence. One of them has opposed spins and no net moment, and the values are for another.", "This is the lowest state found from nine collinear starts. With the full k-points, and relaxed only where that promised a gain, the best other state, in which the share of Cu–Cu pairs that are opposed is all at 6.45 Å, none at 9.25 Å and none at 9.31 Å, lies within 0.1 meV per Cu of it."]}}